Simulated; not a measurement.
{"formula": "PtCu6Au5", "space_group": "Immm", "property": "electric field gradients and quadrupole couplings", "method": {"name": "r²SCAN", "program": "dft", "known_error": "These runs use's own PAW data, which differ from the ground state's."}, "notes": ["The gradients are for atoms at rest. Vzz is the tensor's principal value of largest size. A coupling is the size of eQVzz/h, for the isotope's tabulated quadrupole moment Q (Stone, IAEA, INDC(NDS)-0833, 2021). A site's number counts its element's sites in the structure's order.", "Spin–orbit coupling is left out, which can move the gradients at and beside Pt and Au. In our tests it moved some heavy elements' by next to nothing, and Bi's in Bi₂Se₃ by over half.", "At Pt, Cu1 and Cu2, a coarser mesh of k-points may change the gradient by up to a quarter, or by 0.04 × 10²¹ V/m² where it is small.", "We haven't compared a gradient at Pt with measurement, so the known error doesn't cover it."], "caution": "Some of these results are doubtful; see the notes after them.", "values": {"sites": {"Pt": {"Vzz_1e21_V_per_m2": 5.18, "asymmetry": 0.27}, "Cu1": {"Vzz_1e21_V_per_m2": 1.29, "asymmetry": 0.51, "isotope": "63Cu", "quadrupole_coupling_size_MHz": 6.89, "highest_NQR_line_MHz": 3.59}, "Cu2": {"Vzz_1e21_V_per_m2": -1.17, "asymmetry": 0.56, "isotope": "63Cu", "quadrupole_coupling_size_MHz": 6.2, "highest_NQR_line_MHz": 3.26}, "Au1": {"Vzz_1e21_V_per_m2": 6.76, "asymmetry": 0.04, "Vzz_axis": "along b", "isotope": "197Au", "quadrupole_coupling_size_MHz": 89.4, "highest_NQR_line_MHz": 44.7}, "Au2": {"Vzz_1e21_V_per_m2": 9.35, "asymmetry": 0.08, "Vzz_axis": "along b", "isotope": "197Au", "quadrupole_coupling_size_MHz": 124, "highest_NQR_line_MHz": 61.9}, "Au3": {"Vzz_1e21_V_per_m2": 11.5, "asymmetry": 0.06, "Vzz_axis": "along b", "isotope": "197Au", "quadrupole_coupling_size_MHz": 152, "highest_NQR_line_MHz": 75.8}}}, "structure": {"cell": {"a": 3.976, "b": 7.252, "c": 11.911}, "sites": [["Pt", "2a", 0, 0, 0], ["Cu", "4h", 0, 0.2541, 0.5], ["Cu", "8l", 0, 0.2478, 0.1642], ["Au", "2d", 0.5, 0, 0.5], ["Au", "4i", 0, 0, 0.3331], ["Au", "4j", 0.5, 0, 0.1663]], "relaxed_in": "r²SCAN", "starting_structure": "a calculated one from the Alexandria database"}, "ground_state": {"method": "r²SCAN", "program": "dft", "energy_above_hull_meV_per_atom": 0, "magnetic_order": "none"}, "notes_on_the_results": {"notes": ["At Au1, a coarser mesh of k-points changes the gradient by 11%.", "At Au2, a coarser mesh of k-points changes the gradient by 7%.", "By Löwdin's projections in the DFT code, Au1's d orbitals hold 9.75 electrons, and dxy + dx²−y² − (dxz + dyz)/2 − dz² is −0.02, with z along the axis of Vzz; Au2's d orbitals hold 9.75 electrons, and dxy + dx²−y² − (dxz + dyz)/2 − dz² is −0.02, with z along the axis of Vzz; Au3's d orbitals hold 9.73 electrons, and dxy + dx²−y² − (dxz + dyz)/2 − dz² is −0.03, with z along the axis of Vzz. These counts move charge from anions to cations, so they compare only between sites with like neighbours, and to about 0.03 electron. A positive imbalance makes Vzz more positive, but uneven p orbitals, which aren't counted, often outweigh it.", "The gradient at Pt is what is left of large parts that cancel.", "The gradient at Au1, Au2 and Au3 is less sure than the known error says. Those of linear gold(I) were 11 to 38% too small, and those of square-planar gold(III) up to 1.9 mm/s off, most of all where the measured one is near zero."]}, "run_times": {"this_property": ["r²SCAN single point with electric field gradients (12 atoms, 1,080 k-points): 72 s on 4 vCPUs (Intel Xeon).", "r²SCAN single point with electric field gradients on a coarser k-mesh as a check (12 atoms, 540 k-points): 26 s on 4 vCPUs (Intel Xeon).", "r²SCAN single point (12 atoms, 540 k-points): 17 s on 16 vCPUs (AMD EPYC).", "Together these used 11 vCPU-minutes."]}}